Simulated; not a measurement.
{"formula": "VF3", "space_group": "P2_1/c", "property": "relaxed structure and formation energy", "method": {"name": "r²SCAN+U (U = 1 eV on V)", "program": "dft", "known_error": "On oxides and halides with a U in our tests, it missed measured formation enthalpies by 0.03 eV per atom and volumes by 1% on average. Its competing phases and elements may have used any of our builds. Put on one zero, their energies agreed within 0.13 meV per atom in nine of ten, but about one magnetic run in fifty ended in another state."}, "notes": ["The hull is built from a list of measured and predicted phases of these elements, in the same method. Most of those were relaxed by a learned potential and then loosely by DFT, which in a few left the potential's cell as it was.", "The energies of the metals with a U, and of O₂, F₂ and Cl₂, each have a shift that is fitted to measured formation enthalpies.", "In our tests on fluorides of Cr and Co, the method favoured the metal's higher valence by about 0.2 eV per metal atom, which bears on the energy above the hull.", "A label such as V1 counts that element's sites, in the structure's order.", "The formation energy is relative to V's fitted energy and F₂'s fitted energy.", "The relaxed crystal is itself among the listed phases, one from the Materials Project.", "In our tests on five chlorides and bromides, the gap in r²SCAN with a U was up to 1.5 eV too narrow. We have tested no fluoride, whose gap may be several eV too narrow.", "r²SCAN+U can choose the wrong magnetic order, or give one to a crystal that really has none.", "With a U, an order of the d orbitals can distort a crystal far more than it really does."], "caution": "Some of these results are doubtful; see the notes after them.", "values": {"formation_energy_eV_per_atom": -3.192, "energy_above_hull_meV_per_atom": 0, "band_gap_eV": 1.21, "gap_is_direct": true, "least_direct_gap_eV": 1.21, "density_g_per_cm3": 3.49, "volume_Å3_per_atom": 12.83, "magnetic_order": "ferromagnetic", "kind_of_order_is_decided_in_this_method": true, "net_moment_μB_per_formula_unit": 2.0, "dimensions_of_bonding": 3, "is_polar": false, "nearest_neighbours_Å": {"V–F": 1.91}, "neighbours": {"V1": "6 F (2 at 1.91, 2 at 1.94 and 2 at 1.97 Å) [VF₆ octahedron]", "V2": "6 F (2 at 1.91, 2 at 1.93 and 2 at 1.98 Å) [VF₆ octahedron]", "F1": "2 V at 1.91 and 1.97 Å (146° apart)", "F2": "2 V at 1.93 and 1.94 Å (148° apart)", "F3": "2 V at 1.91 and 1.98 Å (145° apart)"}, "shortest_distances_of_other_pairs_Å": {"V–V": 3.71}, "lowest_mixture_of_other_formulas": [{"formula": "V2F7", "space_group": "Imma", "share_of_atoms": 0.562, "formation_energy_eV_per_atom": -3.071, "structure_is_from": "the Materials Project"}, {"formula": "V2F5", "space_group": "C2/c", "share_of_atoms": 0.438, "formation_energy_eV_per_atom": -3.06, "structure_is_by_analogy": true}], "energy_above_that_mixture_meV_per_atom": -126}, "measured": ["Measured on VF3 (hexagonal, R-3c): density 3.363 g/cm³.", "Measured on VF3 (R-3c): formation enthalpy -1297 kJ/mol (298.15 K).", "Measured on VF3 (R-3c): formation enthalpy -319 kcal/mol, or -3.46 eV/atom (298 K).", "Measured on VF3 (R-3c): formation enthalpy -319 kcal/mol (298 K).", "Measured on VF3 (R-3c): volume 12.95 Å³/atom (diffraction)."], "structure": {"cell": {"a": 7.448, "b": 5.143, "c": 5.358, "beta": 90.32}, "sites": [["V", "2a", 0, 0, 0], ["V", "2b", 0.5, 0, 0], ["F", "4e", 0.049, 0.1859, 0.302], ["F", "4e", 0.2505, 0.5999, 0.4775], ["F", "4e", 0.4489, 0.1946, 0.311]], "relaxed_in": "r²SCAN+U (U = 1 eV on V)", "before_relaxation": {"source": "a calculated one from the Materials Project", "space_group": "Pnma", "cell": {"a": 5.348, "b": 7.425, "c": 5.124}, "sites": [["V", "4a", 0, 0, 0], ["F", "4c", 0.0234, 0.25, 0.105], ["F", "8d", 0.1943, 0.0527, 0.6909]]}}, "notes_on_the_results": {"notes": ["DFT reaches this structure both by itself and after a learned potential has taken the relaxation's first steps. No distortion of lower symmetry was looked for, except any that an order of spins or orbitals brings, so the crystal may be unstable against one.", "The crystal's structure is within 0.1 Å of space group Pnma.", "The crystal's relaxation began in space group Pnma with 16 atoms in the primitive cell, and didn't keep that symmetry.", "Through its 6 F, each V shares corners with 6 V (V–F–V 145 to 148°).", "Another structure of this formula, one from the Materials Project in space group R-3c, lies 1 meV per atom below the crystal, which counts as a tie, and its volume is about 3% smaller.", "Occupations of the d shells' natural orbitals, out of 1 for each spin, with U = 1 eV on V: V1, majority 0.98 × 2, 0.21, 0.18, 0.14 and minority 0.18, 0.16, 0.09, 0.07, 0.06; V2, majority 0.98 × 2, 0.22, 0.17, 0.14 and minority 0.18, 0.16, 0.09, 0.07, 0.06.", "The electrons with a U may settle in several states, and this is the lowest that a search found in this cell. The orbitals with a U have less symmetry than the starting structure, and the atoms were free to follow.", "The band gap is direct, at Γ. Both edges of the gap belong to the majority spin."]}, "run_times": {"relaxation_and_ground_state": ["The learned potential PET-OMat, first guess at the structure, which DFT may not use (16 atoms): 10 s on 4 vCPUs (AMD EPYC).", "r²SCAN+U single point, 15 runs (16 atoms): from 8 s (24 k-points, spin-polarised, light settings) to 22 s (36 k-points, spin-polarised) on 4 vCPUs (AMD EPYC), summing to 4.0 min.", "r²SCAN+U single point, 21 runs (spin-polarised): from 10 s (16 atoms, 192 k-points) to 31 s (64 atoms, 18 k-points, light settings) on 16 vCPUs, summing to 6.3 min.", "r²SCAN+U search for the lowest filling of the orbitals, 4 runs (16 atoms, 18 k-points, spin-polarised, light settings): 25 s to 8.1 min each on 4 vCPUs (AMD EPYC), summing to 11 min.", "r²SCAN+U relaxation, 9 runs (spin-polarised): from 8 s (16 atoms, 54 k-points, 3 steps) to 4.5 min (64 atoms, 64 k-points, 6 steps) on 16 vCPUs (AMD EPYC), summing to 12 min.", "r²SCAN+U single point with band energies, 2 runs (16 atoms, 256 k-points, spin-polarised): 16 s (bands at 11 k-points) and 25 s (bands at 102 k-points) on 16 vCPUs (AMD EPYC).", "Together these used 6.1 vCPU-hours."]}}